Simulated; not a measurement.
{"formula": "V12ZnGa3", "space_group": "Pmmm", "property": "plasma frequency and Fermi velocity", "method": {"name": "r²SCAN", "program": "The DFT code and BoltzTraP2 26.3.1", "known_error": "In our tests on 28 metals, its plasma frequencies missed the measured ones by 13% in the median and were mostly too high, most of all in the magnets Fe and FeSn, at 1.7 and 2.6 times the measured."}, "notes": ["BoltzTraP2 interpolated the bands from 2940 irreducible k-points. The sums over the Fermi surface are at 300 K, without spin–orbit coupling. The plasma frequency is Drude's, unscreened. All electrons are taken to have one mean free path λ, which isn't calculated. Correlations that make electrons heavier are left out.", "These are the figures of the magnetic order that is given, and can change much with that order.", "The remaining notes are on the crystal's structure and ground state.", "r²SCAN can give a metal moments that are too large, or that the real one lacks, and can choose the wrong order."], "values": {"plasma_frequency_eV": 2.8, "rms_fermi_velocity_1e5_m_per_s": 2.01, "resistivity_times_mean_free_path_1e-16_ohm_m2": 13.9, "lowest_plasma_frequency_eV": 2.74, "highest_plasma_frequency_eV": 2.89, "resistivity_times_mean_free_path_along_best_axis_1e-16_ohm_m2": 13.6, "resistivity_times_mean_free_path_along_worst_axis_1e-16_ohm_m2": 14.4, "spin_polarisation_of_current_percent": -13}, "structure": {"cell": {"a": 4.77, "b": 4.747, "c": 9.516}, "sites": [["V", "2m", 0, 0.2505, 0], ["V", "2n", 0, 0.2504, 0.5], ["V", "2s", 0.5, 0, 0.1233], ["V", "2s", 0.5, 0, 0.3731], ["V", "4x", 0.2507, 0.5, 0.2507], ["Zn", "1f", 0.5, 0.5, 0], ["Ga", "1h", 0.5, 0.5, 0.5], ["Ga", "2q", 0, 0, 0.2505]], "relaxed_in": "r²SCAN", "starting_structure": "a calculated one from the Alexandria database"}, "ground_state": {"method": "r²SCAN", "program": "dft", "energy_above_hull_meV_per_atom": 49, "magnetic_order": "ferromagnetic"}, "notes_on_the_results": {"notes": ["The plasma frequency is 2.89 eV along b, 2.77 along a and 2.74 along c, with a root mean square of 2.80.", "The resistivity times λ is 13.6 × 10⁻¹⁶ Ω m² along b, 13.6 along a and 14.4 along c, with a harmonic mean of 13.9.", "The mean plasma frequency is 1.85 eV for the majority spin and 2.10 eV for the minority spin, which add in squares. In these sums the two spins have 0.33 and 0.67 states per eV and atom, with root-mean-square velocities of 2.32 and 1.84 × 10⁵ m/s. With one relaxation time, the current's spin polarisation is 13%, in favour of the minority spin."]}, "run_times": {"this_property": ["r²SCAN single point with band energies, 17 runs (16 atoms, 448 k-points, spin-polarised): from 44 s (bands at 80 k-points) to 96 s (bands at 320 k-points) on 16 vCPUs, summing to 20 min.", "BoltzTraP2, band interpolation and Boltzmann transport, 5 runs (16 atoms): from 5 s (32 bands, 80 irreducible k-points) to 86 s (34 bands, 2,940 irreducible k-points) on 4 vCPUs (Intel Xeon), summing to 1.9 min.", "Together these used 5.3 vCPU-hours."]}}